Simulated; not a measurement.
{"formula": "Cu6TaNbSe8", "space_group": "F-43m", "property": "orbital make-up of the electronic states", "method": {"name": "r²SCAN, with Löwdin's projections of the states", "program": "our DFT code", "known_error": "In our tests on 61 crystals, our DFT code and VASP agreed within 0.05 eV on a centre and 1 point on a share nine times in ten, but another choice of orbitals often changes a share by 10 to 60% of itself, and typically moves a centre by 0.1 eV, or by 0.3 for an early metal's d and 0.7 for a metal's p."}, "notes": ["Our DFT code projects the states on free atoms' orbitals, made orthogonal by Löwdin's method, and our own script averages over energy, so counts and shares are approximate.", "A shell's centre is the mean energy of the middle 80% of its filled states, over all its element's atoms, and its marks are the means around their 10% and 90% points. Its count includes its share of the bonds, so a formally empty shell has one too.", "The shares of the highest filled and the lowest empty state are means over any states that are degenerate with them. Those within 0.3 eV can differ, since a flatter band nearby can outweigh that state.", "The rest of the states lies in shells that aren't named, such as most elements' outer s, or in no orbital, as between the atoms. Most metals' empty p shells aren't projected on, so their neighbours' counts and shares take in part of that weight.", "These states are calculated without spin–orbit coupling, which would split Se 4p and Ta 5d.", "The remaining notes are on the crystal's structure and ground state.", "r²SCAN puts Cu's and Ag's filled d levels too high, so such a compound's gap is typically 0.6 to 1.1 eV too narrow, and can close."], "values": {"filled_shells": {"Cu 3d": {"electrons_per_atom": 9.7, "centre_eV": -2.17, "lower_mark_eV": -3.7, "upper_mark_eV": -1.0}, "Ta 5d": {"electrons_per_atom": 4.0, "centre_eV": null, "lower_mark_eV": null, "upper_mark_eV": -1.1}, "Nb 4d": {"electrons_per_atom": 4.2, "centre_eV": -3.13, "lower_mark_eV": null, "upper_mark_eV": -1.1}, "Se 4p": {"electrons_per_atom": 4.6, "centre_eV": -3.26, "lower_mark_eV": -5.1, "upper_mark_eV": -0.7}}, "shares_within_0.3_eV_of_the_valence_band_top_percent": {"Se 4p": 56, "Cu 3d": 40, "Nb 4d": 1, "Ta 5d": 1, "the rest": 3}, "shares_within_0.3_eV_of_the_conduction_band_bottom_percent": {"Nb 4d": 42, "Se 4p": 27, "Cu 3d": 10, "Ta 5d": 9, "the rest": 12}, "shares_of_the_highest_filled_state_percent": {"Se 4p": 60, "Cu 3d": 38, "the rest": 2}, "shares_of_the_lowest_empty_state_percent": {"Nb 4d": 37, "Se 4p": 26, "Ta 5d": 14, "Cu 3d": 11, "the rest": 12}}, "structure": {"cell": {"a": 11.33}, "sites": [["Cu", "24f", 0.2503, 0, 0], ["Ta", "4a", 0, 0, 0], ["Nb", "4b", 0.5, 0.5, 0.5], ["Se", "16e", 0.1245, 0.1245, 0.1245], ["Se", "16e", 0.6247, 0.6247, 0.6247]], "relaxed_in": "r²SCAN", "starting_structure": "a calculated one from the Materials Project"}, "ground_state": {"method": "r²SCAN", "program": "our DFT code", "energy_above_hull_meV_per_atom": 0, "magnetic_order": "none"}, "notes_on_the_results": {"notes": ["Part of Ta 5d lies far down, among the s bands, which pull its lower mark down to −8.2 eV, and can pull its centre too, which comes out at −3.22 eV, so neither is given as a value.", "Part of Nb 4d lies far down, among the s bands, which pull its lower mark down to −7.9 eV, so that isn't given as a value.", "Energies are from the valence-band top, and states are counted down to −12 eV, or −17 for Ta 5d, Nb 4d and Se 4p. A shell may have gaps between its marks, so its centre is a mean and needn't be a level. Weight in a distant band can pull a mark far out, and the centre too."]}, "run_times": {"this_property": ["Our DFT code, r²SCAN single point with density of states (16 atoms, 4×4×4 k-mesh, 9×9×9 k-mesh for the density of states): 33 s on 16 vCPUs (AMD EPYC)."]}}